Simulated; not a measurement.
{"formula": "ScZr3In4", "space_group": "P4/mmm", "property": "magnetic ground state among collinear orders", "method": {"name": "r²SCAN", "program": "dft", "known_error": "On metals with no moment on V to Ni or in an f shell in our tests, it told rightly whether a magnet has a net moment or is an antiferromagnet in 4 of 7, gave moments to 7 of 18 that have no magnetic order, and made weak magnets' moments several times too large. Its competing phases and elements may have used any of our builds. Put on one zero, their energies agreed within 0.13 meV per atom in nine of ten, but about one magnetic run in fifty ended in another state."}, "notes": ["The moments are spins alone, and a site's is that within a sphere whose radius is about 0.4 of its atom's shortest bond.", "The polarisation is averaged over about 0.1 eV.", "r²SCAN can give a metal moments that are too large, or that the real one lacks, and can choose the wrong order."], "caution": "Some of these results are doubtful; see the notes after them.", "structure": {"cell": {"a": 3.156, "c": 17.673}, "sites": [["Sc", "1a", 0, 0, 0], ["Zr", "1b", 0, 0, 0.5], ["Zr", "2g", 0, 0, 0.2508], ["In", "2h", 0.5, 0.5, 0.1252], ["In", "2h", 0.5, 0.5, 0.3753]], "relaxed_in": "r²SCAN", "starting_structure": "a calculated one from the Alexandria database"}, "values": {"magnetic_order": "ferromagnetic", "kind_of_order_is_decided_in_this_method": false, "net_moment_μB_per_formula_unit": 0.55, "magnetisation_T": 0.036, "site_moments_μB": {"Sc": 0.43}, "spin_polarisation_at_fermi_level_percent": 10, "list_of_orders": [{"order": "spins opposed in none of the Sc–Sc pairs at 3.16 Å and all at 17.67 Å", "energy_meV_per_magnetic_atom": -0.1}, {"order": "parallel spins", "energy_meV_per_magnetic_atom": 0}, {"order": "spins opposed in none of the Sc–Sc pairs at 3.16 Å and half at 17.67 Å", "energy_meV_per_magnetic_atom": 0.0}, {"order": "spins opposed in 1/4 of the Sc–Sc pairs at 3.16 Å and none at 17.67 Å", "energy_meV_per_magnetic_atom": 18.9}]}, "ground_state": {"method": "r²SCAN", "program": "dft", "energy_above_hull_meV_per_atom": 0}, "notes_on_the_results": {"notes": ["By their coarse meshes of k-points, the list's energies can be several meV off.", "The magnetic order is undecided, since the lowest states are too close to rank with confidence. One of them has opposed spins and no net moment, and the values are for another.", "This is the lowest state found from ten collinear starts. The list's distances and energies, per Sc, are from rougher runs with fewer k-points, on the structure relaxed from parallel spins. With the full k-points, and relaxed only where that promised a gain, the best other state lies 0.3 meV per Sc higher. The list leaves out further states, from +26 up."]}}